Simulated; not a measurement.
{"formula": "RbSrPO4", "space_group": "Pnma", "property": "Bader charges", "method": {"name": "r²SCAN, with Bader's analysis of the density", "program": "our DFT code", "known_error": "In our tests on over 100 crystals, our DFT code's and VASP's mean charges of an element differed by 0.01 e in the median, and by about 0.3 e at most, in perchlorates, where our DFT code's match a calculation with all the electrons."}, "notes": ["A Bader charge is not an oxidation state: in a salt it's usually smaller, and in an alloy it also counts how the atoms share the space.", "Our own script averages the atoms' charges, and gives any maximum of the density on a bond between two like atoms of a non-metal or metalloid to those atoms.", "The remaining notes are on the crystal's structure and ground state.", "The gap in r²SCAN is typically 20 to 30% too narrow, by our tests."], "caution": "The crystal's structure or ground state is in some doubt; see the notes after the results.", "structure": {"cell": {"a": 7.519, "b": 5.612, "c": 9.753}, "sites": [["Rb", "4c", 0.1499, 0.25, 0.0862], ["Sr", "4c", -0.0002, 0.25, 0.6947], ["P", "4c", 0.2233, 0.25, 0.4164], ["O", "4c", 0.0187, 0.25, 0.4238], ["O", "4c", 0.2989, 0.25, 0.5647], ["O", "8d", 0.2139, 0.5232, 0.8397]], "relaxed_in": "r²SCAN", "starting_structure": "a calculated one from the Materials Cloud three-dimensional crystals database, as copied in the data set Massive Atomic Diversity"}, "values": {"mean_charges_e": {"Rb": 0.85, "Sr": 1.69, "P": 3.84, "O": -1.6}, "mean_basin_volumes_Å3": {"Rb": 21.5, "Sr": 17.1, "P": 2.8, "O": 15.4}}, "ground_state": {"method": "r²SCAN", "program": "our DFT code", "energy_above_hull_meV_per_atom": 0, "magnetic_order": "none"}, "notes_on_the_results": {"notes": ["The remaining notes are on the crystal's structure and ground state.", "Learned potentials relaxed some other structures of this formula and put them higher, and DFT didn't calculate them, so one may still be lower."]}, "run_times": {"this_property": ["Our DFT code, r²SCAN single point with Bader charges (28 atoms, 90 k-points): 20 s on 16 vCPUs (AMD EPYC)."]}}